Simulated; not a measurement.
{"formula": "Sc2CuAl", "space_group": "P4/mmm", "property": "orbital make-up of the electronic states", "method": {"name": "r²SCAN, with Löwdin's projections of the states", "program": "our DFT code", "known_error": "In our tests on 61 crystals, our DFT code and VASP agreed within 0.05 eV on a centre and 1 point on a share nine times in ten, but another choice of orbitals often changes a share by 10 to 60% of itself, and typically moves a centre by 0.1 eV, or by 0.3 for an early metal's d and 0.7 for a metal's p."}, "notes": ["Our DFT code projects the states on free atoms' orbitals, made orthogonal by Löwdin's method, and our own script averages over energy, so counts and shares are approximate.", "A shell's centre is the mean energy of the middle 80% of its filled states, over all its element's atoms, and its marks are the means around their 10% and 90% points. Its count includes its share of the bonds, so a formally empty shell has one too.", "Energies are from the Fermi level, and states are counted down to −12 eV, or −17 for Sc 3d and Al 3p. A shell may have gaps between its marks, so its centre is a mean and needn't be a level. Weight in a distant band can pull a mark far out, and the centre too.", "Densities of states are of both spins, and are converged to about 5%, except beside narrow peaks and in dips. Those at the Fermi level are averaged over about 0.1 eV, so beside a steep edge they take in its tail.", "The rest of the states lies in shells that aren't named, such as most elements' outer s, or in no orbital, as between the atoms. Most metals' empty p shells aren't projected on, so their neighbours' counts and shares take in part of that weight.", "The d shell of Sc is wide enough to take in part of the neighbours' states, so its weight in the filled states and at the Fermi level can be too high."], "caution": "The crystal's structure or ground state is in some doubt; see the notes after the results.", "structure": {"cell": {"a": 3.247, "c": 6.915}, "sites": [["Sc", "2g", 0, 0, 0.2313], ["Cu", "1c", 0.5, 0.5, 0], ["Al", "1d", 0.5, 0.5, 0.5]], "relaxed_in": "r²SCAN", "starting_structure": "a calculated one from the Alexandria database"}, "values": {"filled_shells": {"Sc 3d": {"electrons_per_atom": 1.9, "centre_eV": -1.85, "lower_mark_eV": -4.3, "upper_mark_eV": -0.3}, "Cu 3d": {"electrons_per_atom": 9.7, "centre_eV": -3.38, "lower_mark_eV": -3.8, "upper_mark_eV": -2.8}, "Al 3p": {"electrons_per_atom": 2.6, "centre_eV": -2.39, "lower_mark_eV": -5.5, "upper_mark_eV": -0.6}}, "states_at_the_fermi_level_per_eV_per_atom": 0.63, "mean_states_per_eV_per_atom_in_ranges_from_the_fermi_level": {"−1.5 to 0 eV": 0.6, "−0.3 to 0 eV": 0.56, "0 to 0.3 eV": 0.67, "0 to 1.5 eV": 0.91}, "shares_at_the_fermi_level_percent": {"Sc 3d": 71, "Al 3p": 10, "Cu 3d": 6, "the rest": 13}, "states_at_the_fermi_level_per_eV_per_atom_of_its_element": {"Sc 3d": 0.89, "Cu 3d": 0.14, "Al 3p": 0.26}}, "ground_state": {"method": "r²SCAN", "program": "our DFT code", "energy_above_hull_meV_per_atom": 13, "magnetic_order": "none"}, "notes_on_the_results": {"notes": ["Within 1.5 eV of the Fermi level the density of states, per eV and atom and averaged over about 0.1 eV, is highest (1.52) at +1.45 eV. Within 1.5 eV of the Fermi level it is lowest (0.52) at −0.25 eV.", "The remaining notes are on the crystal's structure and ground state.", "Learned potentials relaxed some other structures of this formula and put them higher, and DFT didn't calculate them, so one may still be lower."]}, "run_times": {"this_property": ["Our DFT code, r²SCAN single point with density of states (4 atoms, 605 k-points, 4,000-point k-mesh for the density of states): 14 s on 4 vCPUs (AMD EPYC)."]}}